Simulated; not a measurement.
{"reaction": "InMe2(NiPr2) → InMe2(NHiPr) + propene", "what": "Loss of an alkene from NiPr2 in (diisopropylamido)dimethylindium, in the gas", "ligands": {"Me": "methyl", "NiPr2": "diisopropylamido", "NHiPr": "isopropylamido"}, "about": "Each species is calculated as one uncharged molecule in vacuum, in its lowest form found, whatever its form in a real solid, liquid or vapour. Molecules are chosen to fill series, and some have never been made.", "series": ["Loss of an alkene from NiPr2 in MMe2(NiPr2), in the gas", "Loss of an alkene from X in InMe2X, in the gas", "Loss of an alkene from NiPr2 in In(NiPr2)Z2, in the gas"], "method": {"program": "The DFT code, in Gaussian basis sets, with all electrons and scalar relativity (X2C).", "structures": "Shapes, conformers and spins were searched with the learned potential OrbMol-v2. The lowest few of each spin were then relaxed in PBE0-D3(BJ), which also gave the harmonic vibrations. That used x2c-TZVPPall on C and H, and the energies' basis on other atoms.", "energies": "Single points on those structures, each with a search for lower electronic states, in x2c-TZVPPall (quadruple zeta from K on) with added diffuse functions, and with no counterpoise correction. Open shells are unrestricted, and so is a singlet where that lowers it. Each species has the spin that is lowest in ωB97M-V, which is the main method. ωB97M(2) is a double hybrid.", "CCSD(T)": "On restricted Hartree–Fock orbitals, in x2c-TZVPPall, plus MP2's change on going to x2c-QZVPPall with added diffuse functions. Hf to Hg instead have cc-pwCVTZ-PP and cc-pwCVQZ-PP, with core potentials. The valence is correlated, with any shells just under it, and the rest is frozen. It isn't extrapolated to a complete basis.", "thermal_terms": "An ideal gas at 1 bar, of rigid rotors with PBE0-D3(BJ)'s unscaled harmonic vibrations. The entropy of modes under about 100 cm⁻¹ is damped by Grimme's formula. Only one conformer counts, so entropies and free energies of floppy molecules are rough. All the methods share these terms, and the spin–orbit shift.", "charges_and_bond_orders": "Intrinsic charges and spin populations come from the DFT code's own form of intrinsic atomic orbitals, and bond orders are Wiberg–Mayer indices in similar orbitals.", "spin_orbit_coupling": "Its shift is that of self-consistent two-component PBE0, in a triple-zeta basis with spin–orbit core potentials on heavy atoms. A light degenerate radical has its first-order lowering instead, and a free F, Cl or Br atom has its hydride's shift plus that lowering (an atom's from the DFT code's built-in PBE atom)."}, "check_against_measurements": "This kind of step is unchecked, as the check had no such case. On 16 measured enthalpies of reductive elimination (of H2, CH4, SiH4 or a halogen, mostly from groups 13 and 14), ωB97M-V is off by a mean of 11 kJ/mol (3.7%), and passes the marks that were set beforehand.", "check_of_the_search": "Of 139 random reactions that were searched again, with 2.5 times the effort and other random starts, 0 of 263 species and 2 of 32 saddles came out over 4 kJ/mol lower. The largest fall in a barrier was 41 kJ/mol (13%). The reaction enthalpies moved by a mean of 0.1 kJ/mol (0.04%). That leaves out 1 whose repeat hadn't ended.", "products_less_reactants": {"enthalpy_at_298_K_kJ_per_mol": {"ωB97M-V": 66.0, "PBE0-D3(BJ)": 73.5, "r²SCAN-D4": 65.7, "ωB97M(2)": 68.8, "CCSD(T)": 66.2}, "agreement": "The 5 values agree on its sign. They span 8 kJ/mol, or 12% of ωB97M-V's.", "its_parts_kJ_per_mol": {"ωB97M-V electronic energy": 75.8, "spin–orbit shift": 0.0, "PBE0-D3(BJ) zero-point energy": -13.1, "heating to 298 K": 3.3}, "PBE0-D3(BJ)_entropy_at_298_K_J_per_mol_K": 201, "ωB97M-V_Gibbs_energy_at_1_bar_kJ_per_mol": {"298 K": 6, "500 K": -35, "700 K": -75}, "D3(BJ)_dispersion's_part_of_PBE0's_value_kJ_per_mol": 22.7}, "barrier": {"path": "One step, in the reactant's spin, in which a hydrogen moves from the alkyl group's second carbon to the ligand's donor atom, whose bond to that group breaks. No other mechanism was searched, and one may be faster.", "search": "It's the lowest found in 32 tries with the learned potential OrbMol-v2, refined in PBE0-D3(BJ). Only the potential's own saddle, which lies close by, was followed downhill to both sides.", "check_against_measurements": "This kind of step is unchecked, as the check had no such case. A check on 9 measured activation energies (of β-hydride elimination from alkyls of B, Al and Ga, and of the decay of SiH4, Si2H6 and GeH4) missed its marks, as only 5 gave a saddle in PBE0. With ωB97M-V added for such saddles, 9 of the same cases give one, and ωB97M-V is off by a mean of 10 kJ/mol (6.3%), and most on Si2H6, whose saddle lies under its products. Its changes between like molecules are 83% off, and too few are clear for a verdict.", "from_the_separate_reactants_to_the_saddle_without_tunnelling": {"enthalpy_at_298_K_kJ_per_mol": {"ωB97M-V": 269.6, "PBE0-D3(BJ)": 260.0, "r²SCAN-D4": 254.5, "ωB97M(2)": 273.4, "CCSD(T)": 270.9}, "agreement": "The 5 values agree on its sign. They span 19 kJ/mol, or 7% of ωB97M-V's.", "its_parts_kJ_per_mol": {"ωB97M-V electronic energy": 285.7, "spin–orbit shift": 0.0, "PBE0-D3(BJ) zero-point energy": -15.6, "heating to 298 K": -0.4}, "PBE0-D3(BJ)_entropy_at_298_K_J_per_mol_K": 5, "ωB97M-V_Gibbs_energy_at_1_bar_kJ_per_mol": {"298 K": 268, "500 K": 267, "700 K": 265}, "D3(BJ)_dispersion's_part_of_PBE0's_value_kJ_per_mol": -2.3}, "saddle_in_PBE0-D3(BJ)": {"imaginary_wavenumber_cm⁻¹": 966, "breaking": [{"bond": "C–H", "length_Å": 1.696, "order": 0.29}, {"bond": "N–C", "length_Å": 1.562, "order": 0.86}], "forming": [{"bond": "N–H", "length_Å": 1.143, "order": 0.57}], "moving_hydrogen's_intrinsic_charge_e": 0.28, "centre's_intrinsic_charge_e": 1.02, "atoms_Å": "In 0.000 0.000 0.000; C -0.335 2.087 -0.383; H 0.589 2.557 -0.723; H -0.681 2.599 0.513; H -1.081 2.195 -1.171; C -0.094 -1.156 1.806; H 0.038 -0.525 2.684; H -1.070 -1.642 1.868; H 0.671 -1.931 1.795; C 0.711 0.304 -3.540; C 1.229 -0.873 -2.732; C 2.586 -0.560 -2.124; N 0.219 -1.261 -1.725; C 0.095 -2.794 -1.456; C -0.869 -3.159 -2.543; C 1.417 -3.528 -1.353; H -0.234 0.051 -4.021; H 1.431 0.580 -4.313; H 0.553 1.180 -2.906; H 1.329 -1.722 -3.416; H 2.943 -1.364 -1.481; H 3.331 -0.401 -2.907; H 2.541 0.364 -1.535; H -0.400 -2.847 -0.481; H -0.712 -1.481 -2.350; H -0.399 -3.630 -3.409; H -1.724 -3.744 -2.209; H 1.202 -4.575 -1.136; H 2.071 -3.152 -0.560; H 1.967 -3.506 -2.296"}}, "rates": {"method": "Transition-state theory for this one path, with no tunnelling or recrossing. It's capped where the step or its reverse would outrun the collisions of hard spheres 5 Å across. It's the forward rate alone, in the high-pressure limit, so a small molecule at a reactor's pressure can be far slower, and a surface far faster. The rates aren't checked against measurements, and an error of 10 kJ/mol changes one 8-fold at 300 °C. The methods share their entropies, whose error can be tenfold too, and isn't in the spread.", "200 °C": {"log10_of_the_rate_per_s": {"ωB97M-V": -16.5, "PBE0-D3(BJ)": -15.4, "r²SCAN-D4": -14.8, "ωB97M(2)": -16.9, "CCSD(T)": -16.6}, "spread_across_methods_in_powers_of_ten": 2.1, "in_ωB97M-V": {"set_by": "the saddle", "ΔH_kJ_per_mol": 270, "log10_of_the_prefactor_of_exp(−ΔH/RT)_per_s": 13.3}}, "300 °C": {"log10_of_the_rate_per_s": {"ωB97M-V": -11.2, "PBE0-D3(BJ)": -10.3, "r²SCAN-D4": -9.8, "ωB97M(2)": -11.5, "CCSD(T)": -11.3}, "spread_across_methods_in_powers_of_ten": 1.7, "in_ωB97M-V": {"set_by": "the saddle", "ΔH_kJ_per_mol": 270, "log10_of_the_prefactor_of_exp(−ΔH/RT)_per_s": 13.4}}, "400 °C": {"log10_of_the_rate_per_s": {"ωB97M-V": -7.4, "PBE0-D3(BJ)": -6.7, "r²SCAN-D4": -6.2, "ωB97M(2)": -7.7, "CCSD(T)": -7.5}, "spread_across_methods_in_powers_of_ten": 1.5, "in_ωB97M-V": {"set_by": "the saddle", "ΔH_kJ_per_mol": 270, "log10_of_the_prefactor_of_exp(−ΔH/RT)_per_s": 13.5}}}, "species": [{"species": "InMe2(NiPr2)", "name": "(diisopropylamido)dimethylindium", "formula": "C8H20InN", "spin": "singlet", "starts_relaxed": {"by the learned potential": 32, "by DFT, until clearly higher": 2}, "in_PBE0-D3(BJ)": {"bonds_to_the_centre": [{"ligand": "Me", "count": 2, "distances_Å": {"In–C": 2.152}, "bond_order": 0.86, "relaxed_force_constant_N_per_m": 192, "ligand's_intrinsic_charge_e": -0.31}, {"ligand": "NiPr2", "count": 1, "distances_Å": {"In–N": 2.04}, "bond_order": 0.94, "relaxed_force_constant_N_per_m": 264, "ligand's_intrinsic_charge_e": -0.32}], "angles_degrees": {"C–In–C": [129], "C–In–N": [112, 119]}, "centre's_charge_e": {"intrinsic": 0.94, "Bader": 1.32}, "dipole_moment_D": 0.33, "highest_filled_level_eV": -5.62, "orbital_gap_eV": 5.09, "zero_point_energy_kJ_per_mol": 696.1, "entropy_at_298_K_J_per_mol_K": 526, "strongest_harmonic_infrared_bands_[cm⁻¹,km/mol]": [[736, 77], [1226, 130], [3037, 79], [3114, 140], [3124, 85]], "atoms_Å": "In 0.000 0.000 0.000; C 0.384 2.117 -0.052; H 1.365 2.322 -0.479; H 0.334 2.546 0.949; H -0.367 2.607 -0.675; C -0.996 -1.160 1.519; H -1.292 -0.535 2.361; H -1.887 -1.633 1.104; H -0.334 -1.948 1.883; C 0.521 0.435 -3.440; C 1.302 -0.664 -2.730; C 2.707 -0.184 -2.380; N 0.590 -1.166 -1.566; C 0.314 -2.594 -1.543; C -0.650 -3.028 -2.646; C 1.577 -3.451 -1.559; H -0.470 0.077 -3.724; H 1.039 0.778 -4.339; H 0.393 1.300 -2.783; H 1.412 -1.488 -3.444; H 3.279 -0.983 -1.906; H 3.250 0.154 -3.266; H 2.657 0.654 -1.679; H -0.189 -2.794 -0.590; H -1.578 -2.456 -2.586; H -0.221 -2.870 -3.638; H -0.892 -4.090 -2.559; H 1.329 -4.511 -1.470; H 2.234 -3.179 -0.731; H 2.136 -3.323 -2.489"}}, {"species": "InMe2(NHiPr)", "name": "(isopropylamido)dimethylindium", "formula": "C5H14InN", "spin": "singlet", "starts_relaxed": {"by the learned potential": 32, "by DFT, until clearly higher": 3}, "in_PBE0-D3(BJ)": {"bonds_to_the_centre": [{"ligand": "Me", "count": 2, "distances_Å": {"In–C": 2.151}, "bond_order": 0.86, "relaxed_force_constant_N_per_m": 192, "ligand's_intrinsic_charge_e": -0.31}, {"ligand": "NHiPr", "count": 1, "distances_Å": {"In–N": 2.027}, "bond_order": 0.96, "relaxed_force_constant_N_per_m": 279, "ligand's_intrinsic_charge_e": -0.37}], "angles_degrees": {"C–In–C": [133], "C–In–N": [113, 114]}, "centre's_charge_e": {"intrinsic": 0.99, "Bader": 1.33}, "dipole_moment_D": 0.6, "highest_filled_level_eV": -6.03, "orbital_gap_eV": 5.49, "zero_point_energy_kJ_per_mol": 473.7, "entropy_at_298_K_J_per_mol_K": 462, "strongest_harmonic_infrared_bands_[cm⁻¹,km/mol]": [[736, 66], [1197, 107], [3033, 63], [3108, 70], [3125, 63]], "atoms_Å": "In 0.000 0.000 0.000; C -0.738 -0.858 1.829; H -1.825 -0.915 1.837; H -0.331 -1.862 1.954; H -0.412 -0.254 2.677; C -0.971 0.804 -1.740; H -0.621 0.282 -2.631; H -2.054 0.704 -1.674; H -0.722 1.860 -1.845; C 3.844 0.727 1.441; C 2.960 -0.404 0.928; C 3.813 -1.561 0.419; N 2.025 0.058 -0.074; H 4.449 1.133 0.625; H 3.234 1.539 1.841; H 4.526 0.384 2.223; H 2.369 -0.774 1.774; H 4.494 -1.930 1.190; H 4.417 -1.237 -0.434; H 3.181 -2.386 0.087; H 2.497 0.432 -0.886"}}, {"species": "propene", "name": "propene", "formula": "C3H6", "smiles": "C=CC", "spin": "singlet"}], "run_times": ["search over shapes, conformers and spins, with the learned potential OrbMol-v2, 3 runs (9 to 30 atoms): 18 to 266 s each on 4 vCPUs (AMD EPYC).", "PBE0-D3(BJ) relaxations and vibrations, in the DFT code (30 atoms): 351 s on 16 vCPUs (Intel Xeon).", "single points in four functionals, with PBE0's charges and bond orders, in the DFT code, 2 runs (30 atoms): 171 to 403 s each on 16 vCPUs (AMD EPYC, Intel Xeon).", "PBE0-D3(BJ) relaxations and vibrations, in the DFT code (21 atoms): 727 s on 8 vCPUs (Intel Xeon).", "single points in four functionals, with PBE0's charges and bond orders, in the DFT code (21 atoms): 183 s on 8 vCPUs (AMD EPYC).", "PBE0-D3(BJ) relaxations and vibrations, in the DFT code (9 atoms): 12 s on 4 vCPUs (AMD EPYC).", "single points in four functionals, with PBE0's charges and bond orders, in the DFT code (9 atoms): 27 s on 4 vCPUs (AMD EPYC).", "PBE0 single points without and with spin–orbit coupling, in the DFT code, 3 runs (21 to 30 atoms): 17 to 45 s each on 8 vCPUs (AMD EPYC).", "CCSD(T) in a triple-zeta basis, and MP2 in a quadruple-zeta one, in the DFT code, 2 runs (30 atoms): 39 to 43 s each on one H200.", "CCSD(T) in a triple-zeta basis, and MP2 in a quadruple-zeta one, in the DFT code (21 atoms): 196 s on 32 vCPUs (AMD EPYC).", "PBE0 single points without and with spin–orbit coupling, in the DFT code (9 atoms): 4 s on 4 vCPUs (AMD EPYC).", "CCSD(T) in a triple-zeta basis, and MP2 in a quadruple-zeta one, in the DFT code (9 atoms): 7 s on 8 vCPUs (AMD EPYC).", "search for the saddle point, with the learned potential OrbMol-v2 (30 atoms): 1,519 s on 4 vCPUs (AMD EPYC).", "PBE0-D3(BJ) saddle search and vibrations, in the DFT code (30 atoms): 213 s on 16 vCPUs (AMD EPYC)."]}